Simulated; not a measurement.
{"material": "amorphous Zr₆₄Al₃₆ oxide", "family": "amorphous high-κ oxides", "design": {"base": "Zr", "second": "Al", "second_percent": 36, "third": null, "third_percent": 0, "fourth": null, "fourth_percent": 0, "nitrogen": 0}, "nominal_atomic_percent": {"Al": 12.77, "O": 64.54, "Zr": 22.7}, "method": "One cell of this glass, which learned potentials quenched from the melt and DFT then relaxed. One cell's values scatter about the glass's. Springs kept the hot anions from pairing. So fast a quench leaves more disorder than a real glass has, and the composition may really crystallise or unmix. VASP then calculated the cells in r²SCAN+rVV10 at one k-point, without spin. A cell counts as relaxed if no force is over 0.15 eV/Å. A learned potential proposes how the ions follow a strain or a field, and directions in which it slides are pinned. That can leave one cell's modulus a fifth too high. The moduli are Voigt's averages, an upper bound. Neighbours are counted within 1.32 times the cation's usual distance to its three nearest anions, and their means are over the cations. The mean bond length averages each kind of bond's median. The formation energy is from the elements' crystals and molecules, whose runs had their own cutoff and k-meshes, with no correction. The electrons' responses are plain r²SCAN's. The spectrum is of independent electrons on a finer mesh, with the empty bands raised by HSE06's shift. Tauc's line is fitted where α is 30,000 to 200,000 per cm, and no gap is given where it ends well below the cells' lowest transitions. The index is at 633 nm, from ε∞ in a finite field, with that spectrum's dispersion.", "check_against_measurements": {"summary": "Against measurements on dense films and bulk glasses of oxides and oxynitrides, this method's mean error, and its root-mean-square error in a change, were: density 1% low and 5% (45 cases); Young's modulus 18% low and 21% (29 cases); index 1% high and 3% (34 cases); dielectric constant κ 3% low and 37% (76 cases); Tauc gap 13% low and 23% (31 cases, and 1 with no value). Over amorphous materials of all sorts, they were 1% high and 2% for 50 bond lengths, and 1% high and 13% for 53 coordination numbers. No formation energy or thermal conductivity was compared.", "properties": {"density": {"bar": "met", "least_change_taken_as_resolved": "12%"}, "Young's modulus": {"bar": "missed, with an error in a change of 21% (23% among films), against a bar of 11% and 64% for predicting no change", "least_change_taken_as_resolved": "26%"}, "refractive index": {"bar": "missed, with an error in a change of 4.1% among films, against a bar of 3.5% and 19% for predicting no change", "least_change_taken_as_resolved": "7%"}, "dielectric constant κ": {"bar": "missed, with an error in a change of 37% (45% among films), against a bar of 15% and 90% for predicting no change", "least_change_taken_as_resolved": "57%"}, "Tauc gap": {"bar": "missed, with an error in a change of 23%, against a bar of 9% and 39% for predicting no change", "least_change_taken_as_resolved": "26%"}, "mean bond length": {"bar": "missed, with an error in a change of 2.7% among films, against a bar of 2% and 22% for predicting no change", "least_change_taken_as_resolved": "4%"}, "mean coordination number": {"bar": "missed, with an error in a change of 13% (15% among films), against a bar of 10% and 69% for predicting no change", "least_change_taken_as_resolved": "17%"}}}, "known_limit": "In the comparison with measurements, five of nine films with much La or Zr had a calculated κ of 1.6 to 1.8 times the measured one, though two of LaLuO₃ had a third too little. So a rise in κ that comes from adding either may not be real.", "atoms_in_the_cell": {"Al": 12, "O": 62, "Zr": 22}, "density_g_per_cm3": 4.999, "youngs_modulus_gpa": 145.323, "mean_coordination": 6.059, "mean_bond_length_angstrom": 2.044, "formation_energy_ev_per_atom": -3.522, "static_dielectric_constant": 19.116, "refractive_index": 2.078, "tauc_gap_ev": 5.163, "bulk_modulus_gpa": 139.304, "shear_modulus_gpa": 54.792, "electronic_dielectric_constant": 4.188, "hse06_gap_between_levels_at_gamma_ev": 4.978, "failures": [], "structure_from_the_learned_potential": {"cubic_cell_side_angstrom": 10.341, "positions_angstrom": {"Al": [[0.715, 4.485, 6.496], [5.043, 7.093, 1.363], [4.424, 7.22, 8.292], [6.43, 10.272, 0.753], [8.885, 4.51, 3.795], [5.585, 2.55, 1.176], [8.612, 1.417, 9.916], [2.226, 1.752, 5.769], [2.926, 3.205, 2.881], [7.717, 4.755, 1.007], [9.23, 8.204, 7.322], [4.567, 0.745, 4.593]], "O": [[0.07, 5.461, 8.013], [2.716, 6.769, 3.875], [4.088, 4.269, 4.05], [7.826, 6.241, 3.825], [0.76, 8.237, 7.273], [9.4, 8.021, 9.137], [7.301, 4.105, 4.715], [5.017, 0.772, 0.064], [6.111, 0.947, 7.365], [5.638, 9.511, 5.143], [3.046, 2.946, 9.042], [6.015, 1.762, 4.536], [3.737, 9.927, 3.391], [2.026, 8.92, 5.087], [8.504, 9.774, 7.018], [4.141, 5.53, 1.665], [8.483, 8.227, 1.233], [8.219, 2.094, 8.236], [10.081, 0.548, 9.115], [9.196, 4.853, 2.033], [7.755, 10.185, 10.002], [0.755, 1.015, 4.998], [6.749, 6.274, 1.323], [3.135, 1.9, 4.145], [8.184, 5.606, 9.776], [2.859, 8.063, 8.871], [1.95, 5.842, 6.265], [5.596, 5.945, 5.515], [3.348, 7.914, 1.33], [0.426, 3.086, 9.933], [5.585, 3.263, 9.814], [1.842, 10.238, 0.36], [6.512, 3.848, 2.041], [0.787, 7.615, 0.612], [4.932, 3.209, 6.877], [2.183, 3.452, 6.133], [3.979, 5.513, 8.011], [1.601, 4.378, 2.423], [0.224, 9.415, 2.585], [9.244, 7.581, 5.565], [10.19, 3.1, 7.172], [8.323, 3.152, 0.211], [6.573, 1.221, 1.911], [1.551, 1.888, 2.215], [9.449, 1.083, 1.197], [5.537, 8.671, 8.638], [7.645, 4.47, 7.248], [8.107, 9.712, 3.714], [3.588, 0.587, 6.12], [8.357, 1.609, 5.549], [9.884, 5.031, 5.21], [5.317, 7.261, 3.179], [1.434, 0.963, 7.343], [9.23, 2.765, 3.366], [4.056, 8.009, 6.61], [5.741, 8.709, 0.886], [2.112, 5.572, 10.224], [5.121, 6.567, 9.859], [0.271, 6.918, 3.228], [7.492, 7.416, 7.456], [3.344, 0.271, 8.667], [3.921, 2.98, 1.445]], "Zr": [[7.673, 5.985, 5.905], [3.814, 4.766, 6.106], [4.714, 1.877, 8.554], [10.316, 3.063, 1.623], [7.829, 1.293, 3.569], [9.717, 1.131, 6.946], [6.46, 9.383, 6.952], [1.023, 6.92, 9.097], [3.713, 9.382, 0.013], [0.976, 7.128, 5.113], [10.021, 9.467, 0.531], [5.735, 5.229, 3.391], [6.88, 2.732, 6.317], [1.654, 0.234, 3.363], [2.54, 9.376, 7.107], [7.336, 7.456, 9.939], [9.058, 4.007, 8.718], [3.953, 4.676, 10.093], [1.959, 6.386, 1.945], [1.605, 1.505, 9.377], [4.11, 8.186, 4.449], [8.835, 7.957, 3.191]]}}, "structure_relaxed_by_dft": {"cubic_cell_side_angstrom": 10.334, "positions_angstrom": {"Al": [[0.72, 4.476, 6.499], [5.036, 7.089, 1.368], [4.426, 7.217, 8.285], [6.428, 10.263, 0.761], [8.895, 4.524, 3.792], [5.576, 2.538, 1.163], [8.615, 1.408, 9.902], [2.227, 1.748, 5.763], [2.927, 3.201, 2.88], [7.709, 4.745, 1.001], [9.212, 8.209, 7.318], [4.571, 0.743, 4.588]], "O": [[0.058, 5.45, 8.003], [2.718, 6.748, 3.899], [4.085, 4.26, 4.041], [7.828, 6.24, 3.822], [0.746, 8.237, 7.274], [9.387, 8.008, 9.127], [7.31, 4.106, 4.702], [5.017, 0.774, 0.067], [6.105, 0.958, 7.365], [5.631, 9.521, 5.136], [3.035, 2.947, 9.042], [6.01, 1.771, 4.535], [3.741, 9.919, 3.383], [2.032, 8.909, 5.094], [8.478, 9.774, 7.013], [4.143, 5.525, 1.665], [8.477, 8.216, 1.232], [8.222, 2.085, 8.232], [10.082, 0.532, 9.104], [9.189, 4.857, 2.025], [7.751, 10.174, 10.001], [0.755, 1.006, 4.989], [6.74, 6.26, 1.337], [3.13, 1.891, 4.14], [8.167, 5.595, 9.767], [2.858, 8.045, 8.861], [1.952, 5.846, 6.297], [5.584, 5.952, 5.5], [3.343, 7.903, 1.336], [0.415, 3.079, 9.916], [5.582, 3.26, 9.796], [1.851, 10.221, 0.379], [6.511, 3.828, 2.03], [0.775, 7.598, 0.611], [4.919, 3.212, 6.863], [2.183, 3.451, 6.122], [3.987, 5.506, 8.013], [1.599, 4.374, 2.438], [0.218, 9.405, 2.585], [9.23, 7.583, 5.57], [10.179, 3.093, 7.156], [8.318, 3.141, 0.212], [6.566, 1.219, 1.912], [1.557, 1.888, 2.196], [9.462, 1.08, 1.19], [5.512, 8.685, 8.65], [7.637, 4.47, 7.234], [8.095, 9.721, 3.698], [3.596, 0.593, 6.124], [8.353, 1.621, 5.54], [9.912, 5.046, 5.2], [5.32, 7.256, 3.176], [1.442, 0.965, 7.337], [9.24, 2.776, 3.367], [4.076, 8.009, 6.612], [5.742, 8.698, 0.894], [2.106, 5.566, 10.219], [5.117, 6.568, 9.857], [0.275, 6.917, 3.226], [7.474, 7.412, 7.465], [3.338, 0.267, 8.67], [3.917, 2.979, 1.44]], "Zr": [[7.652, 5.991, 5.899], [3.807, 4.779, 6.089], [4.695, 1.876, 8.533], [10.309, 3.068, 1.622], [7.827, 1.313, 3.565], [9.718, 1.12, 6.929], [6.434, 9.384, 6.96], [1.017, 6.904, 9.087], [3.723, 9.37, 0.015], [0.973, 7.112, 5.118], [10.018, 9.451, 0.525], [5.737, 5.222, 3.37], [6.87, 2.734, 6.311], [1.66, 0.232, 3.345], [2.532, 9.368, 7.108], [7.333, 7.45, 9.944], [9.038, 4.001, 8.707], [3.95, 4.678, 10.075], [1.949, 6.379, 1.954], [1.601, 1.5, 9.391], [4.121, 8.177, 4.447], [8.833, 7.965, 3.187]]}}, "run_times": ["melt and quench on the learned potential PET-MAD-S 1.6 (with VASP's single points, to correct its pressure), 6 runs (96 to 104 atoms): 3,636 to 10,516 s each on 4 vCPUs (AMD EPYC, Intel Xeon).", "r²SCAN+rVV10 relaxation in VASP, 6 runs (96 to 104 atoms): 202 to 624 s each on 16 vCPUs (AMD EPYC, Intel Xeon).", "r²SCAN response to a field in VASP, 4 runs (96 to 104 atoms): 701 to 1,647 s each on 16 vCPUs (AMD EPYC, Intel Xeon).", "r²SCAN+rVV10 force constants in VASP, 4 runs (96 to 104 atoms): 539 to 858 s each on 16 vCPUs (AMD EPYC).", "r²SCAN+rVV10 elastic constants in VASP, 6 runs (96 to 104 atoms): 562 to 1,683 s each on 16 vCPUs (AMD EPYC, Intel Xeon).", "HSE06 levels in VASP, 4 runs (96 to 104 atoms): 289 to 324 s each on 16 vCPUs (AMD EPYC).", "r²SCAN optical spectrum in VASP, 4 runs (96 to 104 atoms): 446 to 859 s each on 16 vCPUs (AMD EPYC, Intel Xeon)."]}